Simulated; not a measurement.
{"material": "amorphous Ti₇₈Zr₂₂ oxide", "nominal_atomic_percent": {"O": 66.67, "Ti": 26.0, "Zr": 7.33}, "how_its_cells_were_made": "The learned potential PET-MAD-S 1.6 cooled 6 melts of about 100 atoms (starting temperature 2900 to 3300 K) at 63 to 74 K/ps, with its pressure corrected to DFT's, to 45% of their starting temperature, and then to 300 K in a few ps. VASP, in r²SCAN+rVV10 without spin, then relaxed each glass's atoms and volume at 0 K. Springs kept the hot anions from pairing. So fast a quench leaves more disorder than a real glass has, and the composition may really crystallise or unmix.", "cell": "Number 1 of 6. One cell's values scatter about the glass's.", "atoms_in_the_cell": {"O": 66, "Ti": 26, "Zr": 7}, "structure": {"method": "A learned potential's quench, last relaxed in r²SCAN+rVV10 by our DFT code.", "cubic_cell_side_angstrom": 10.456, "positions_angstrom": {"O": [[2.21, 2.78, 3.91], [3.23, 2.93, 6.77], [5.25, 2.54, 5.18], [7.18, 9.31, 0.94], [0.83, 1.34, 7.47], [6.48, 6.89, 0.19], [6.66, 7.55, 7.94], [7.65, 8.17, 5.5], [5.42, 4.77, 0.81], [9.78, 6.54, 4.66], [4.15, 4.43, 4.1], [6.98, 3.22, 10.16], [5.96, 4.01, 7.1], [8.02, 2.4, 7.76], [7.22, 0.49, 5.8], [5.78, 2.15, 2.37], [7.37, 9.94, 8.62], [10.0, 4.25, 3.55], [9.64, 10.22, 6.18], [5.67, 6.2, 5.98], [3.08, 0.22, 8.2], [3.98, 2.6, 9.73], [1.98, 0.34, 5.43], [9.83, 8.1, 7.33], [4.1, 6.26, 8.94], [9.09, 1.18, 9.69], [10.36, 1.62, 4.3], [7.73, 5.47, 8.99], [10.09, 4.41, 9.01], [7.72, 0.19, 3.08], [1.0, 9.7, 9.54], [8.98, 7.75, 9.86], [8.51, 5.52, 6.65], [0.95, 5.93, 7.1], [4.67, 8.65, 9.4], [3.76, 0.22, 0.66], [2.47, 8.1, 0.4], [9.66, 9.4, 3.9], [1.07, 2.1, 9.98], [1.81, 5.74, 4.19], [9.99, 9.59, 1.18], [6.08, 1.05, 0.15], [1.28, 3.96, 1.68], [2.28, 4.55, 9.58], [3.6, 7.67, 5.31], [8.04, 7.47, 2.87], [8.09, 2.76, 5.11], [5.37, 6.66, 3.37], [9.55, 2.04, 1.59], [10.34, 3.5, 6.33], [0.85, 6.75, 9.52], [3.21, 6.02, 1.84], [3.87, 0.77, 3.3], [1.08, 8.4, 5.55], [2.47, 8.98, 3.18], [5.47, 9.33, 3.82], [5.71, 1.47, 7.86], [8.51, 5.14, 1.44], [1.31, 1.04, 2.01], [5.25, 9.38, 6.66], [0.09, 7.06, 1.8], [3.65, 3.23, 1.73], [4.69, 8.48, 1.65], [2.47, 8.02, 7.73], [7.61, 5.19, 4.16], [3.3, 5.59, 6.71]], "Ti": [[5.34, 2.86, 0.66], [6.89, 5.62, 7.37], [2.25, 6.0, 8.46], [6.97, 9.34, 6.84], [2.32, 3.22, 0.25], [3.95, 1.78, 8.07], [2.13, 0.17, 3.54], [6.85, 6.79, 4.29], [9.41, 6.07, 2.74], [7.18, 5.04, 0.26], [3.17, 9.61, 9.87], [4.37, 2.52, 3.5], [9.64, 8.17, 5.46], [8.87, 0.54, 4.69], [7.25, 1.35, 9.24], [4.23, 8.16, 3.54], [0.02, 0.83, 0.51], [1.96, 6.78, 5.64], [9.08, 4.35, 5.13], [2.62, 4.77, 2.89], [6.77, 2.23, 6.27], [0.65, 8.12, 0.29], [0.32, 2.64, 2.73], [4.52, 4.45, 5.91], [7.31, 8.34, 9.79], [8.55, 9.21, 2.34]], "Zr": [[4.47, 7.66, 7.32], [9.97, 2.63, 8.36], [1.08, 9.71, 7.25], [4.44, 6.87, 0.46], [1.46, 2.31, 5.77], [9.66, 6.28, 8.4], [5.52, 10.34, 1.89]]}}, "density": {"method": "The volume that VASP's r²SCAN+rVV10 gave after the learned potential's quench.", "known_error": "It was 4% from the measured density (root mean square) in 45 oxide glasses and dense films.", "g_per_cm3": 4.27}, "thermal_conductivity": {"method": "Calculated by the harmonic theory of Allen and Feldman, in r²SCAN+rVV10 without spin, by our plane-wave PAW DFT code. That relaxed the cell's atoms again at its volume, to 0.003 eV/Å, and found its force constants by perturbation theory, at 500 eV and Γ. They were interpolated to 4×4×4 wavevectors, with the long-ranged forces of the Born charges. A mode's diffusivity sums its couplings to the others by the heat flux, and we gave that sum's delta function a Gaussian's standard deviation of 1.2 meV, which is four spacings of the lower half of the modes. The modes have Bose–Einstein statistics, and the structure is frozen at every temperature. Anharmonicity, the long free paths of sound waves, any electrons' heat and a film's interfaces are left out.", "known_error": "It usually reads low, and it failed its check on films. For about 55 bulk oxide glasses at room temperature, it gave a median 0.8 of the measured value, and 0.65 to 1.1 for eight in ten. About a quarter of those were measured as diffusivities, which we multiplied by our own heat capacities. For 19 oxide and nitride films the median was 0.8 too, but that range was 0.5 to 1.6, and it predicted the changes between one laboratory's films no better than assuming none. In–Zn and In–Ga–Zn oxides read 0.45 to 0.75, and no oxide of Hf or Zr could be checked. Other temperatures are nearly unchecked, and the cold values can be much lower still, as Si₃N₄'s was at 100 K.", "cautions": ["Some of these results are doubtful; see the notes after them."], "at_300_k_w_per_m_k": 1.12, "along_x_y_and_z_at_300_k_w_per_m_k": [1.06, 1.12, 1.19], "by_temperature_w_per_m_k": {"100 K": 0.508, "150 K": 0.744, "200 K": 0.914, "250 K": 1.04, "300 K": 1.12, "400 K": 1.23, "500 K": 1.29, "600 K": 1.33}, "notes_on_the_results": {"cautions": ["In this cell, some interpolated modes away from Γ are imaginary, and are left out."]}}, "dielectric_response": {"method": "Perturbation theory in r²SCAN+rVV10 by our DFT code, on a shifted 2×2×2 mesh, with the ions' part from the harmonic modes at Γ. One soft mode can dominate that part in a cell.", "known_error": "These weren't themselves checked against measurements. In 356 oxide cells both constants were a median 2% above those of a method in VASP, whose static constant erred by about 25% against measured oxides. That one was 1.6 to 1.8 times too high for five of nine films with much La or Zr, and only 0.4 to 0.6 of the four highest measured constants, those of Nb₂O₅, SrTa₂O₆, LaLuO₃ and a bismuth borate.", "electronic_dielectric_constant": 5.33, "static_dielectric_constant": 28.7, "mean_born_charges_e": {"O": -2.62, "Ti": 5.15, "Zr": 5.56}}, "run_times": ["r²SCAN+rVV10 relaxation, perturbation theory with a field and Allen–Feldman sums in our DFT code (99 atoms): 531 s on 16 vCPUs (AMD EPYC)."]}